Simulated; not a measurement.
{"property": "capture of carriers at a defect's level", "host": "diamond", "formula": "C", "space_group": "Fd-3m", "defect": "B on a site of C next to a vacancy of C", "symbol": "B_C–v_C", "level": "(0/-1)", "series": ["Capture at the levels of B_C–v_C in diamond", "Capture at the (0/-1) level of B_C in diamond, alone and with a neighbouring defect", "Capture at the (0/-1) level of v_C in diamond, alone and with a neighbouring defect"], "method": "Every value is calculated by DFT, and not measured, in our plane-wave PAW DFT code. Each is under its method's name: the screened hybrid HSE06; DD-r²SCAN, which is r²SCAN with a share of 1/ε∞ = 0.173 of unscreened exact exchange; the middle-range hybrid HISS; or plain r²SCAN, whose gap is too narrow. The cell has 216 sites, on r²SCAN's lattice, with a shifted 2×2×2 k-mesh and smooth cutoffs centred on 390 eV (HSE06, DD-r²SCAN, HISS and r²SCAN). Each charge's start came from a search of many sites, shapes and spins in r²SCAN and HSE06, on an earlier build. HSE06 relaxed those starts. To find two states that a downhill path joins, one charge's structure is then given the other charge and relaxed. Each method relaxed both states at those spins, and followed each along the line through the minima, with closed shells kept unpolarised. Lower electronic states were searched for at both minima's structures, and not at the other points. The points take a looser SCF tolerance than the default, which moved a test's energy by under 0.2 meV. Where the carrier leaves its orbital on the defect, the difference of the two curves is extended as a straight line. Levels have Kumagai and Oba's correction (Phys. Rev. B 89, 195205), and count from that method's own band edges. Cross-sections follow Alkauskas, Yan and Van de Walle (Phys. Rev. B 90, 075202), on each method's anharmonic curves. All take HSE06's electron–phonon coupling with the bands within 26 meV of the edge, uncorrected for the cell's charge, and a point charge's Sommerfeld factor at HSE06's harmonic mean mass. That analysis is by our own code. There is no spin–orbit coupling, dispersion term, vibrational entropy or narrowing of the gap by vibrations.", "lab_check": {"result": "This kind missed most of the marks that were set before it was compared with measurements. Only its levels passed. The figures are HSE06's, mostly for Si, Ge and GaN, and no gate oxide or silicon nitride was checked.", "levels": "Passed in HSE06 and DD-r²SCAN, and missed in the other two. 55 of 57 were found, and missed by 0.13 eV on average (10% of the gap), and by up to 0.67. DD-r²SCAN's missed by 0.13, HISS's by 0.18 and r²SCAN's by 0.28. Differences within a host missed by 0.14 eV, which is 90% of their mean size, though those over 0.2 eV had the right sign in 93% of pairs. The only three in oxides (Ga₂O₃ and ZnO) were all about 0.4 eV too shallow (34 to 71% of their depth). HSE06's gaps of GaN and AlN are 8% too narrow, and the other hybrids' 5 to 16% too wide. Oxides' gaps may be further off.", "relaxation_energies": "Missed. 20 were too large by 0.17 eV on average (53% of the measured mean), as an offset and not a factor, and the other hybrids' were larger still. In GaN about 0.07 eV of that comes from how the measured ones are defined. Changes within a host were good to 28%, and those over 0.1 eV had the right sign in 96% of pairs. Ten phonon energies were 37% too low, largely as they leave out the ions beyond the cell.", "light": "Missed. All 16 energies were too low, by 0.45 eV on average (17%; DD-r²SCAN's missed by 12% and HISS's by 11%) and by up to 1.3 in ZnO, though changes over 0.2 eV within a host all had the right sign. Ten widths in GaN were within 11% on average, but their order was unreliable.", "cross_sections": "Missed badly. 30 of 44 got a value. The 16 that release under three times their relaxation energy were off by a median factor of 10, and by up to 10⁵. The other 14 were off by a median factor of about 6,000, and by up to 10¹⁰ or more, nearly all too low, as were all 7 at attractive centres.", "barriers": "Missed. The cross-sections' own had a value for only 11, which missed by 0.02 eV on average, or as much as their size. Of the 16 classical barriers on the curves, 8 were under 0.1 eV, and the rest were 0.12 to 2.3 eV. So a high barrier or a small cross-section here doesn't show that the real capture is slow."}, "known_error": "A random sample, of 69 levels of 25 defects, was repeated in HSE06 in a cell about twice as large, at one k-point. In gaps over 2 eV the levels moved by 0.3% of the gap on average, the relaxation energies by 1.5% of their mean and the barriers by 5% of theirs. In narrower gaps those were 1.3%, 7% and 27%, the last mostly in a few cases. Cross-sections typically moved under twofold, but at worst by over 10⁵ (in Ge). By the later, fuller set of those repeats, about one in nine distances between the minima, and one in seven Huang–Rhys factors, moved by 10% or more. Searching 26 crossings in all coordinates changed their barriers by about 20% of their mean, and lowered 5 by over 0.1 eV. In a small cell, VASP's HSE06 repeated 172 sums of the two relaxation energies to 0.3% of their mean in the wider gaps, and to 0.5% in the narrower. In one more it ended in another electronic state, and was 55% higher. A barrier that rests on an extended curve is rough. Searching 61 defects again, with three times the random moves, found a lower state at 7 of their 183 stable charges (4%).", "definitions": "Q is the mass-weighted distance along the straight line from the higher charge's minimum (x = 0) to the lower's (x = 1). A charge's relaxation energy is its energy at the other's structure above its own minimum. Its phonon energy is from the cell's curvature along Q about that minimum, and its Huang–Rhys factor counts the phonons in its relaxation. A barrier on the curves is the least classical energy at which the two states meet, with the carrier at its band's edge. Tunnelling or a crossing off the line can make a real activation energy far lower, and a repulsive centre's field adds to it. Marcus's is (released − λ)²/4λ, for the mean relaxation energy λ, where the two are within twofold. A capture is inverted if it releases more than the final charge's relaxation energy. Light's energies are vertical ones, between the level and that band's edge. They're given where they lie in the gap and both charges keep the carrier on the defect, and don't show that it glows. A width is at half height, for a Gaussian. It takes one vibration along the line for all those in the cell, and so is narrower than they would give wherever soft and stiff ones both take part. A cross-section is for direct capture by many phonons alone, into one final structure, and is the coefficient over √(3kT/m), with the density-of-states mass. It leaves out capture through excited or hydrogen-like states, other vibrations, Auger capture and light, so a real one can be far larger. The carrier is taken to be in its band, though many oxides trap holes by themselves. A host's atom between the sites, with an empty site beside it, has sometimes just swung aside by about 1 Å, with its bonds whole. A small v is a vacancy.", "band_gap_eV": {"HSE06": 5.29, "DD-r²SCAN": 5.59, "HISS": 6.02, "r²SCAN": 4.36}, "level_above_valence_band_eV": {"HSE06": 1.84, "DD-r²SCAN": 1.9, "HISS": 2.14, "r²SCAN": 1.39}, "distance_between_the_minima_u½Å": {"HSE06": 0.52, "DD-r²SCAN": 0.56, "HISS": 0.57, "r²SCAN": 0.5}, "longest_move_of_an_atom_Å": {"HSE06": 0.11, "DD-r²SCAN": 0.13, "HISS": 0.13, "r²SCAN": 0.1}, "states": [{"charge": 0, "net_spin_μB": 1, "structure_in_HSE06": "One B lies on a 4-fold site of C, with 3 C at 1.55 Å. A 4-fold site of C is empty, 1.65 Å from the B.", "relaxation_energy_eV": {"HSE06": 0.15, "DD-r²SCAN": 0.17, "HISS": 0.19, "r²SCAN": 0.14}, "phonon_energy_meV": {"HSE06": 69, "DD-r²SCAN": 69, "HISS": 71, "r²SCAN": 69}, "Huang_Rhys_factor": {"HSE06": 2.2, "DD-r²SCAN": 2.5, "HISS": 2.7, "r²SCAN": 2.0}}, {"charge": -1, "net_spin_μB": 2, "structure_in_HSE06": "One B lies on a 4-fold site of C, with 3 C at 1.57 Å. A 4-fold site of C is empty, 1.55 Å from the B.", "relaxation_energy_eV": {"HSE06": 0.15, "DD-r²SCAN": 0.17, "HISS": 0.18, "r²SCAN": 0.14}, "phonon_energy_meV": {"HSE06": 68, "DD-r²SCAN": 68, "HISS": 68, "r²SCAN": 69}, "Huang_Rhys_factor": {"HSE06": 2.2, "DD-r²SCAN": 2.5, "HISS": 2.7, "r²SCAN": 2.0}}], "electron_capture": {"reaction": "B_C–v_C(0) + e⁻ → B_C–v_C(-1)", "centre": "neutral", "energy_released_eV": {"HSE06": 3.45, "DD-r²SCAN": 3.68, "HISS": 3.87, "r²SCAN": 2.97}, "barrier_on_the_curves_eV": {"HSE06": "over 2.5", "DD-r²SCAN": "over 2.5", "HISS": "over 2.5", "r²SCAN": "over 2.5"}, "Marcus's_barrier_eV": {"HSE06": "over 2.5", "DD-r²SCAN": "over 2.5", "HISS": "over 2.5", "r²SCAN": "over 2.5"}, "emitted_light_eV": {"HSE06": 3.31, "DD-r²SCAN": 3.51, "HISS": 3.69, "r²SCAN": 2.83}, "its_width_at_0_K_eV": {"HSE06": 0.23, "DD-r²SCAN": 0.25, "HISS": 0.26, "r²SCAN": 0.23}, "absorbed_light_that_frees_the_carrier_eV": {"HSE06": 3.6, "DD-r²SCAN": 3.86, "HISS": 4.07, "r²SCAN": 3.11}, "doubts_on_the_cross_section": "In HSE06 the capture releases over three times its relaxation energy, where one vibration gives far too little, and other routes usually take over. The coupling is that of one of several orbitals of nearly the same energy, so the carrier's own may differ.", "direct_multiphonon_cross_section_at_300_K_cm²": {"HSE06": "under 1e-24", "DD-r²SCAN": "under 1e-24", "HISS": "under 1e-24", "r²SCAN": "under 1e-24"}, "in_HSE06": {"coupling_eV_per_u½Å": 0.023, "coupling_taken_at": "B_C–v_C(-1)", "Sommerfeld_factor_at_300_K": 1.0}}, "hole_capture": {"reaction": "B_C–v_C(-1) + h⁺ → B_C–v_C(0)", "centre": "attractive", "energy_released_eV": {"HSE06": 1.84, "DD-r²SCAN": 1.9, "HISS": 2.14, "r²SCAN": 1.39}, "barrier_rests_on_an_extended_curve_in": "HSE06, DD-r²SCAN, HISS and r²SCAN", "barrier_on_the_curves_eV": {"HSE06": "over 2.5", "DD-r²SCAN": "over 2.5", "HISS": "over 2.5", "r²SCAN": "over 2.5"}, "Marcus's_barrier_eV": {"HSE06": "over 2.5", "DD-r²SCAN": "over 2.5", "HISS": "over 2.5", "r²SCAN": "over 2.5"}, "emitted_light_eV": {"HSE06": 1.69, "DD-r²SCAN": 1.73, "HISS": 1.95, "r²SCAN": 1.25}, "its_width_at_0_K_eV": {"HSE06": 0.24, "DD-r²SCAN": 0.25, "HISS": 0.27, "r²SCAN": 0.22}, "absorbed_light_that_frees_the_carrier_eV": {"HSE06": 1.99, "DD-r²SCAN": 2.07, "HISS": 2.33, "r²SCAN": 1.52}, "doubts_on_the_cross_section": "In HSE06 the capture releases over three times its relaxation energy, where one vibration gives far too little, and other routes usually take over. An attractive centre often captures much faster through its hydrogen-like states.", "direct_multiphonon_cross_section_at_300_K_cm²": {"HSE06": "under 1e-24", "DD-r²SCAN": "under 1e-24", "HISS": "under 1e-24", "r²SCAN": "under 1e-24"}, "in_HSE06": {"coupling_eV_per_u½Å": 0.065, "coupling_taken_at": "B_C–v_C(0)", "Sommerfeld_factor_at_300_K": 16.0}}, "agreement_between_methods": {"the_level_lies": {"in the gap's lower half": "HSE06, DD-r²SCAN, HISS and r²SCAN"}, "the_lower_barrier_on_the_curves_is": {"neither, within 0.05 eV or both too high": "HSE06, DD-r²SCAN, HISS and r²SCAN"}, "the_electron's_capture_is": {"inverted": "HSE06, DD-r²SCAN, HISS and r²SCAN"}, "the_hole's_capture_is": {"inverted": "HSE06, DD-r²SCAN, HISS and r²SCAN"}, "range_of_λ_among_the_hybrids_as_percent_of_its_mean": 24}, "atoms_in_HSE06": {"orbital_that_takes_the_carrier": "By Löwdin's projections at x = 0.5 and one k-point, which can make like atoms differ, it has 55% on C4 (mostly p), 8% on C6 (mostly p) and 7% on C5 (mostly p), and 6% on the half of the atoms that is furthest from the defect.", "bonds_and_near_distances_that_change_most_Å_from_0_to_-1": ["C6–B1 2.701 → 2.582", "C5–B1 2.700 → 2.583", "C4–B1 2.670 → 2.582", "C1–B1 1.547 → 1.568", "C2–B1 1.547 → 1.568", "C11–C7 1.566 → 1.546", "C10–C8 1.566 → 1.546", "C3–B1 1.550 → 1.568", "C6–C9 1.489 → 1.501"], "shortest_distances_between_a_vacancy's_neighbours_Å": ["C–B 2.67 → 2.58 (2.52 in the perfect crystal)", "C–B 2.70 → 2.58 (2.52 in the perfect crystal)", "C–B 2.70 → 2.58 (2.52 in the perfect crystal)", "C–C 2.68 → 2.69 (2.52 in the perfect crystal)", "C–C 2.68 → 2.69 (2.52 in the perfect crystal)", "C–C 2.75 → 2.69 (2.52 in the perfect crystal)"], "columns": "atom | place at x = 0, in Å from the defect's middle | move to x = 1, in Å | moments at x = 0 and 1, in μB", "nearest_atoms": ["B1 | -0.48 -0.48 -0.48 | 0.06 0.06 0.07 | 0.00 -0.03", "C1 | 0.52 -1.32 -1.31 | 0.00 0.01 0.01 | 0.00 0.01", "C2 | -1.32 0.52 -1.31 | 0.01 0.00 0.01 | 0.00 0.01", "C3 | -1.31 -1.31 0.53 | 0.01 0.01 0.00 | 0.01 0.01", "C4 | 1.41 1.41 -0.46 | 0.00 0.00 -0.03 | -0.20 0.44", "C5 | 1.45 -0.50 1.41 | -0.04 0.00 0.00 | 0.42 0.44", "C6 | -0.50 1.45 1.41 | 0.00 -0.04 0.00 | 0.42 0.44", "C7 | 0.46 2.25 -1.29 | 0.02 0.01 -0.02 | -0.01 0.03", "C8 | 2.25 0.46 -1.29 | 0.01 0.02 -0.02 | -0.01 0.03", "C9 | -1.32 2.27 0.48 | 0.01 -0.01 0.00 | 0.03 0.03", "C10 | 3.15 1.37 -2.19 | 0.01 0.00 -0.01 | -0.01 0.03", "C11 | 1.37 3.15 -2.19 | 0.00 0.01 -0.01 | -0.01 0.03"]}, "curves_in_HSE06": {"columns": "x | Q in u½Å | the cell's energy in eV above its own minimum, of B_C–v_C(0) | of B_C–v_C(-1). Brackets mark a point that the curve leaves out, as one charge's electrons are changing their state there or before it, and a dash one that wasn't obtained.", "points": ["-4.04 | -2.08 | 2.604 | 3.737", "-2.98 | -1.54 | 1.405 | 2.327", "-1.97 | -1.02 | 0.605 | 1.292", "-0.96 | -0.50 | 0.143 | 0.564", "0.00 | 0.00 | 0.000 | 0.146", "0.25 | 0.13 | 0.009 | 0.082", "0.50 | 0.26 | 0.038 | 0.036", "0.75 | 0.39 | 0.084 | 0.009", "1.00 | 0.52 | 0.149 | 0.000", "1.97 | 1.02 | 0.567 | 0.140", "3.02 | 1.56 | (0.935) | 0.598", "4.09 | 2.11 | – | 1.393", "5.25 | 2.71 | – | 2.581"]}, "host_crystal": {"primitive_cell_Å": ["0.0000 1.7799 -1.7799", "-1.7799 -1.7799 0.0000", "0.0000 1.7799 1.7799"], "supercell_matrix": [[-3, 0, 3], [-3, 0, -3], [-3, -6, -3]], "nearest_image_Å": 10.7, "means_over_directions_in_r²SCAN": {"optical_permittivity": 5.78, "static_permittivity": 5.78}, "masses_of_one_band_and_valley_in_HSE06": {"electron": {"density_of_states": 0.48, "harmonic_mean": 0.37}, "hole": {"density_of_states": 0.61, "harmonic_mean": 0.33}}}, "run_times": ["HSE06 relaxation and search for lower electronic states in our DFT code, 3 runs (215 atoms): 23 to 37 s each on one H100.", "HSE06 in our DFT code: both charges' relaxations, the points of both curves, and the searches for lower electronic states (215 atoms): 229 s on one H100.", "HSE06 relaxation of the perfect supercell, and band edges in the primitive cell, in our DFT code (216 atoms): 9 s on one H200.", "HSE06 electron–phonon couplings with the band edges in our DFT code (215 atoms): 132 s on one H100.", "DD-r²SCAN in our DFT code: both charges' relaxations, the points of both curves, and the searches for lower electronic states (215 atoms): 241 s on one H100.", "DD-r²SCAN relaxation of the perfect supercell, and band edges in the primitive cell, in our DFT code (216 atoms): 15 s on one H200.", "HISS in our DFT code: both charges' relaxations, the points of both curves, and the searches for lower electronic states (215 atoms): 289 s on one H100.", "HISS relaxation of the perfect supercell, and band edges in the primitive cell, in our DFT code (216 atoms): 27 s on one H200.", "r²SCAN in our DFT code: both charges' relaxations, the points of both curves, and the searches for lower electronic states (215 atoms): 1,476 s on 32 vCPUs (AMD EPYC 9755).", "r²SCAN relaxation of the perfect supercell, and band edges in the primitive cell, in our DFT code (216 atoms): 27 s on 32 vCPUs (Intel Xeon)."]}